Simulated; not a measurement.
{"formula": "Li3Cm(BO3)2", "space_group": "P2_1/c", "property": "electric field gradients and quadrupole couplings", "method": {"name": "r²SCAN", "program": "dft", "known_error": "In our tests on 74 crystals, none a known magnet or with a U, 83 quadrupole couplings lay typically 10% from the measured ones, but small ones can be far off, and in four salts with nearly degenerate d orbitals Fe's Mössbauer splittings were mostly 1.6 to 3 times too large."}, "notes": ["The gradients are for atoms at rest. Vzz is the tensor's principal value of largest size. A coupling is the size of eQVzz/h, for the isotope's tabulated quadrupole moment Q (Stone, IAEA, INDC(NDS)-0833, 2021). A site's number counts its element's sites in the structure's order.", "Spin–orbit coupling is left out, which can move the gradients at and beside Cm. In our tests it moved some heavy elements' by next to nothing, and Bi's in Bi₂Se₃ by over half.", "The gradients are those of the magnetic state, whose order, uneven filling of the orbitals or slight distortion can give a site a gradient or an asymmetry that the structure's symmetry forbids. Where it makes a site's atoms differ, the largest is given. An NQR line leaves out the hyperfine field of that order, which would split it.", "The remaining notes are on the crystal's structure and ground state.", "Nearly all the compounds of Cm from which the hull is built are copies of like elements' compounds, so a missing competing phase is likelier than usual.", "The gap in r²SCAN is typically 20 to 30% too narrow, by our tests.", "With spin–orbit coupling a gap in r²SCAN is usually too narrow, so it needn't be nearer the real one than the gap without.", "r²SCAN can choose the wrong magnetic order, or give one to a crystal that really has none."], "caution": "Some of these results are doubtful; see the notes after them.", "values": {"sites": {"Li1": {"Vzz_1e21_V_per_m2": 0.165, "asymmetry": 0.87, "isotope": "7Li", "quadrupole_coupling_size_MHz": 0.16, "highest_NQR_line_MHz": 0.089}, "Li2": {"Vzz_1e21_V_per_m2": 0.137, "asymmetry": 0.44, "isotope": "7Li", "quadrupole_coupling_size_MHz": 0.132, "highest_NQR_line_MHz": 0.068}, "Li3": {"Vzz_1e21_V_per_m2": -0.12, "asymmetry": 0.6, "isotope": "7Li", "quadrupole_coupling_size_MHz": 0.116, "highest_NQR_line_MHz": 0.061}, "Cm": {"Vzz_1e21_V_per_m2": null}, "B1": {"Vzz_1e21_V_per_m2": 2.71, "asymmetry": 0.05, "Vzz_axis": "at 90° to its shortest bond (to O)", "isotope": "11B", "quadrupole_coupling_size_MHz": 2.66, "highest_NQR_line_MHz": 1.33}, "B2": {"Vzz_1e21_V_per_m2": 2.71, "asymmetry": 0.1, "Vzz_axis": "at 88° to its shortest bond (to O)", "isotope": "11B", "quadrupole_coupling_size_MHz": 2.66, "highest_NQR_line_MHz": 1.33}, "O1": {"Vzz_1e21_V_per_m2": -5.29, "asymmetry": 1.0, "isotope": "17O", "quadrupole_coupling_size_MHz": 3.28, "highest_NQR_line_MHz": 0.868}, "O2": {"Vzz_1e21_V_per_m2": -5.4, "asymmetry": 0.96, "isotope": "17O", "quadrupole_coupling_size_MHz": 3.34, "highest_NQR_line_MHz": 0.89}, "O3": {"Vzz_1e21_V_per_m2": -5.1, "asymmetry": 0.86, "isotope": "17O", "quadrupole_coupling_size_MHz": 3.16, "highest_NQR_line_MHz": 0.855}, "O4": {"Vzz_1e21_V_per_m2": -5.21, "asymmetry": 0.92, "isotope": "17O", "quadrupole_coupling_size_MHz": 3.23, "highest_NQR_line_MHz": 0.864}, "O5": {"Vzz_1e21_V_per_m2": 4.12, "asymmetry": 0.92, "isotope": "17O", "quadrupole_coupling_size_MHz": 2.55, "highest_NQR_line_MHz": 0.683}, "O6": {"Vzz_1e21_V_per_m2": 4.61, "asymmetry": 0.94, "isotope": "17O", "quadrupole_coupling_size_MHz": 2.85, "highest_NQR_line_MHz": 0.762}}}, "structure": {"cell": {"a": 8.874, "b": 6.412, "c": 10.166, "beta": 117.35}, "sites": [["Li", "4e", 0.1075, 0.2418, 0.4764], ["Li", "4e", 0.2017, 0.5621, 0.166], ["Li", "4e", 0.3375, 0.7208, 0.5438], ["Cm", "4e", 0.3157, 0.0274, 0.2982], ["B", "4e", 0.042, 0.665, 0.8271], ["B", "4e", 0.4507, 0.1687, 0.1054], ["O", "4e", 0.0849, 0.7144, 0.7156], ["O", "4e", 0.1134, 0.209, 0.6808], ["O", "4e", 0.1659, 0.5624, 0.9507], ["O", "4e", 0.2994, 0.0665, 0.0583], ["O", "4e", 0.4371, 0.6776, 0.2446], ["O", "4e", 0.4924, 0.2219, 0.5107]], "relaxed_in": "r²SCAN", "starting_structure": "a guess, made by putting other elements into another crystal's structure, with its cell estimated from like compounds, by learned potentials and a fit to DFT's volumes"}, "ground_state": {"method": "r²SCAN", "program": "dft", "energy_above_hull_meV_per_atom": 0, "magnetic_order": "antiferromagnetic"}, "notes_on_the_results": {"notes": ["In 10²¹ V/m², Vzz comes out as −26.8 (asymmetry 0.55) at Cm. That isn't given as a value, since the f shell may be partly filled, and this calculation can't be relied on for which of its orbitals are filled.", "By Löwdin's projections, B1's p orbital along the axis of Vzz holds 0.55 electrons, and the two across it 0.64 each on average; B2's p orbital along the axis of Vzz holds 0.55 electrons, and the two across it 0.65 each on average. These counts move charge from anions to cations, so they compare only between sites with like neighbours, and to about 0.03 electron. In our tests an imbalance of under 0.2 electron followed the gradient poorly.", "Where the asymmetry is near 1, Vzz's sign and axis say little.", "The remaining notes are on the crystal's structure and ground state.", "The ground state's band edges weren't searched for again with spin–orbit coupling, so its gap with that may be too wide."]}, "run_times": {"this_property": ["r²SCAN single point with electric field gradients (48 atoms, 72 k-points, spin-polarised): 2.1 min on 16 vCPUs (Intel Xeon).", "r²SCAN single point (48 atoms, 72 k-points, spin-polarised): 2.4 min on 16 vCPUs (Intel Xeon).", "Together these used 71 vCPU-minutes."]}}